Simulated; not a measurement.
{"property": "XPS core-level shifts at a defect", "host": "monoclinic ZrO₂", "formula": "ZrO2", "space_group": "P2_1/c", "defect": "Cr on a site of Zr", "symbol": "Cr_Zr(+2)", "charge": 2, "series": ["Core-level shifts of the host's atoms around a guest on a site of Zr in monoclinic ZrO₂"], "method": "Every value is calculated by DFT, and not measured, in the plane-wave PAW program VASP 6.6.1. The cell has 144 sites, on a lattice from r²SCAN in our DFT code, with one mean-value k-point, a cutoff of 410 eV and the PAW files Cr_pv, O and Zr_sv. The start is the lowest state of this charge in an earlier search of many sites, shapes and spins, in r²SCAN and HSE06. Its relaxation is in the meta-GGA r²SCAN, as a closed shell. That state's bonds, charges and core levels are used to choose at most three atoms, within 5.5 Å of the defect. On that structure, r²SCAN, the screened hybrid HSE06 and the GGA PBEsol give each one's binding energy as the difference of two total energies (ΔSCF), without and with a whole core hole. Its electron leaves the cell, the valence electrons relax, and the atoms and the other core electrons are held. The hole has no spin, and there is no spin–orbit coupling. Such an energy holds a constant of the PAW file, so only its shift is given, from a reference in the same supercell. Our own code aligns each cell with the perfect one by its far atoms' core levels, and takes out the potential of a charged defect's images, as Kumagai and Oba's point charges (Phys. Rev. B 89, 195205) in the crystal's calculated static permittivity. Bader charges are from critic2, with the smooth valence density summed in the whole density's basins, so they can differ from all-electron ones. The warm-ups start from neutral atoms' density, which in a charged cell draws a harmless warning from VASP's mixer (BRMIX).", "definitions": "A positive shift is to a higher binding energy. It's that between two peaks of one sample, with one Fermi level, in the limit of few defects. A defect that moves the Fermi level also moves all the peaks together, which isn't counted. A charged defect's own potential is counted, with no screening by free carriers or by a nearby defect of the other sign. The initial-state part is from the Kohn–Sham core level in the ground state, and the screening part is the rest, which is negative where the electrons screen the hole better than at the reference. The final state is the one that an SCF with a closed shell reached, and there are no satellites, widths or intensities. Few atoms lie beside a dilute defect, so a shift doesn't show that its peak could be seen. A small v is a vacancy.", "lab_check": "This method missed its lab check, whose mark was a mean miss of 25%. On 36 shifts of a host's atom with one or two known bonds changed, r²SCAN's mean miss was 0.63 eV, or 56% of the measured shifts' mean size (59% in HSE06 and 52% in PBEsol). Of the 34 that were measured at 0.3 eV or more, it gave 33 the right sign and 1 almost no shift, but it gave the smaller shift of Si–H in silicon the wrong sign. All are lines of O, C, Si, Ge or As, so no metal's line was checked, and none was measured at a lone defect in a bulk crystal. They are of the same bond at a surface, at an interface or in a film, where its strain, screening and charge differ. Our shift was too large in 13 of the 14 where our defect was charged (mostly O–H), and too small in 15 of the 22 where it was neutral. On 6 shifts between two forms of a guest, mostly in heavily doped or implanted samples, r²SCAN's mean miss was 2.55 eV (89%), with every sign right. Most of that miss is from two shifts in SiO₂ between forms of opposite charge, which it made about 2.5 times too large.", "known_error": "In our tests in r²SCAN, a cell about twice as large moved 35 shifts at 16 charged defects by a mean 0.02 eV (1.5% of their mean size) and at most 0.08, and 12 shifts at 6 neutral ones by a mean 0.04 eV (6%) and at most 0.15, at a deep defect in silicon. A cutoff of 600 eV with harder PAW files for the light elements moved 20 shifts by a mean 0.01 eV (0.7%). Like atoms' core levels in the perfect cells differ by up to 0.04 eV, and mostly by under 0.01, so a shift of under 0.1 eV means little. Searching 47 defects again, with three times the random moves, found a state that was over 0.1 eV lower at 5 of their 154 stable charges (3%), all in oxides.", "notes": ["In the search for starts, the same atoms had a lower state as another defect, so this one is metastable.", "In the search for starts, another spin was too close to this closed shell to tell which is lower.", "Cr's own line isn't given, as this defect is the reference for Cr's other forms in this crystal."], "lines": [{"line": "O 1s", "atom": "O4", "which": "the O whose bonds the defect changes most, or one of several such, which is on or near a site of its own, 1.7 Å from the nearest part of the defect", "neighbours_in_r²SCAN": "1 Cr at 1.74 Å and 3 Zr at 2.39 to 2.86 Å", "Bader_charge_in_r²SCAN_e": -0.99, "against": "the line of O on the same kind of site in the perfect crystal", "note": "With the hole the lowest empty level lies only 0.08 eV in r²SCAN and 0.07 eV in PBEsol above the highest filled one, at this k-point. So some charge may have fallen towards that hole, or another final state may lie close by, and this shift is less sure.", "shift_eV": {"r²SCAN": 0.75, "HSE06": 0.89, "PBEsol": 0.66}, "shift_from_the_mean_line_of_all_its_sites_eV": {"r²SCAN": 0.97, "HSE06": 1.14, "PBEsol": 0.89}, "agreement_between_methods": "The three methods agree on the sign. They span 0.23 eV, or 30% of their mean size.", "parts_in_r²SCAN_eV": {"initial_state": 1.78, "screening": -1.03}, "alignment_and_images_included_in_r²SCAN_eV": 0.23, "reference_sites_in_r²SCAN": [{"is_this_atom's": true, "share": 0.5, "neighbours": "4 Zr at 2.15 to 2.27 Å", "Bader_charge_e": -1.36, "shift_from_the_mean_eV": 0.22}, {"share": 0.5, "neighbours": "3 Zr at 2.05 to 2.16 Å", "Bader_charge_e": -1.3, "shift_from_the_mean_eV": -0.22}]}, {"line": "Zr 3d", "atom": "Zr19", "which": "the Zr whose bonds the defect changes most, or one of several such, which is on or near a site of its own, 4.2 Å from the nearest part of the defect", "neighbours_in_r²SCAN": "7 O at 1.98 to 2.86 Å", "Bader_charge_in_r²SCAN_e": 2.63, "against": "the line of Zr in the perfect crystal", "shift_eV": {"r²SCAN": 0.27, "HSE06": 0.29, "PBEsol": 0.27}, "agreement_between_methods": "The three methods agree on the sign. They span 0.02 eV, or 7% of their mean size.", "parts_in_r²SCAN_eV": {"initial_state": 0.27, "screening": 0.0}, "alignment_and_images_included_in_r²SCAN_eV": 0.2, "reference_sites_in_r²SCAN": [{"neighbours": "7 O at 2.05 to 2.27 Å", "Bader_charge_e": 2.66}]}, {"line": "O 1s", "atom": "O2", "which": "of the O at and around the defect, the one with the largest initial-state shift, which is on or near a site of its own, 1.7 Å from the nearest part of the defect", "neighbours_in_r²SCAN": "1 Cr at 1.67 Å and 2 Zr at 2.40 to 2.47 Å", "Bader_charge_in_r²SCAN_e": -0.91, "against": "the line of O on the same kind of site in the perfect crystal", "note": "With the hole the lowest empty level lies only 0.16 eV in r²SCAN and 0.14 eV in PBEsol above the highest filled one, at this k-point. So some charge may have fallen towards that hole, or another final state may lie close by, and this shift is less sure.", "shift_eV": {"r²SCAN": 1.57, "HSE06": 1.82, "PBEsol": 1.44}, "shift_from_the_mean_line_of_all_its_sites_eV": {"r²SCAN": 1.34, "HSE06": 1.57, "PBEsol": 1.22}, "agreement_between_methods": "The three methods agree on the sign. They span 0.38 eV, or 24% of their mean size.", "parts_in_r²SCAN_eV": {"initial_state": 2.6, "screening": -1.03}, "alignment_and_images_included_in_r²SCAN_eV": 0.23, "reference_sites_in_r²SCAN": [{"share": 0.5, "neighbours": "4 Zr at 2.15 to 2.27 Å", "Bader_charge_e": -1.36, "shift_from_the_mean_eV": 0.22}, {"is_this_atom's": true, "share": 0.5, "neighbours": "3 Zr at 2.05 to 2.16 Å", "Bader_charge_e": -1.3, "shift_from_the_mean_eV": -0.22}]}], "structure_in_r²SCAN": {"shape": "One Cr lies on a 7-fold site of Zr, with 6 O at 1.67 to 2.32 Å.", "largest_force_eV_per_Å": 0.02, "triplet_above_the_closed_shell_at_this_structure_and_k_point_eV": 1.17, "nearest_and_most_shifted_atoms": {"columns": "atom, x, y and z (Å from the defect's middle), Bader charge (e), and initial-state shift (eV; O 1s and Zr 3d) from its own site in the perfect crystal, or for one of the defect's own atoms from its reference", "rows": ["Cr1 0.000 0.000 0.000 +2.17 –", "O2 -0.760 1.264 0.791 -0.91 +2.60", "O3 -1.343 -1.048 -0.202 -0.97 +2.10", "O4 0.797 -0.950 1.219 -0.99 +1.78", "O5 -0.524 0.588 -1.750 -1.15 +1.08", "O6 1.548 1.014 -0.658 -1.21 +0.79", "O7 1.284 -1.569 -1.130 -1.29 +0.15", "O8 1.500 1.350 2.089 -1.28 -0.29", "Zr9 -2.327 -0.418 -2.128 +2.66 +0.37", "Zr10 0.616 2.217 -2.445 +2.67 +0.39", "Zr11 2.843 -0.425 -2.052 +2.66 +0.21", "Zr12 2.428 -2.541 0.512 +2.66 +0.35", "O13 -1.112 -1.910 -2.787 -1.28 +0.28", "O14 -1.920 -1.839 2.410 -1.29 +0.39", "O15 -3.310 1.141 -0.814 -1.35 +0.44", "Zr16 2.412 2.620 0.638 +2.68 +0.23", "Zr17 -2.766 -2.636 0.622 +2.67 +0.57", "Zr18 -2.772 2.674 0.564 +2.65 +0.57", "Zr19 -0.300 -3.046 2.826 +2.63 +0.27", "O20 -3.756 -1.535 -1.025 -1.35 +0.55"]}, "primitive_cell_Å": ["5.1534 0.0000 -0.0098", "0.0000 5.2249 0.0000", "-0.8617 0.0000 5.2606"], "supercell_matrix": [[-1, -2, -1], [1, -2, 1], [-2, 1, 1]], "nearest_image_Å": 12.5}, "run_times": ["r²SCAN relaxation in VASP, with core levels and a triplet's single point (144 atoms): 1,701 s on 16 vCPUs (AMD EPYC).", "r²SCAN relaxation of the perfect cell in VASP, with core levels and Bader charges (144 atoms): 405 s on 16 vCPUs (AMD EPYC).", "r²SCAN single point in VASP, and its Bader charges in critic2, 2 runs (144 atoms): 312 to 1,079 s each on 16 vCPUs (AMD EPYC, Intel Xeon).", "r²SCAN single points without a core hole and with each, in VASP, from a semilocal warm-up, 3 runs (144 atoms): 577 to 3,080 s each on 16 vCPUs (AMD EPYC).", "HSE06 single point without a core hole, in VASP, from a semilocal warm-up, 2 runs (144 atoms): 1,351 to 11,050 s each on 16 vCPUs (AMD EPYC).", "HSE06 single point with a core hole, in VASP, from a semilocal warm-up, 6 runs (144 atoms): 1,145 to 12,836 s each on 16 vCPUs (AMD EPYC, Intel Xeon).", "PBEsol single points without a core hole and with each, in VASP, from a semilocal warm-up, 3 runs (144 atoms): 239 to 1,318 s each on 16 vCPUs (AMD EPYC).", "PBEsol single point without a core hole, in VASP, from a semilocal warm-up (144 atoms): 140 s on 16 vCPUs (AMD EPYC)."]}